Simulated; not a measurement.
{"formula": "LaSiTe3", "space_group": "P2_1/c", "property": "spin–orbit splittings at the band edges", "method": {"name": "r²SCAN with spin–orbit coupling", "program": "dft", "known_error": "In our tests on 11 semiconductors with no atom heavier than tellurium, r²SCAN's split-off energies were typically 5% under the measured ones (in Carrier and Wei, arXiv:cond-mat/0403409), while its gaps are usually too narrow, and its spin splittings have had only one test against measurement (Sakano et al., arXiv:1205.3005)."}, "notes": ["The bands, and so the gap, were made self-consistent with spin–orbit coupling, with no atom moved.", "The crystal has an inversion, which with time reversal keeps every level twofold, so no band's spins are split.", "Coordinates of k are in the reciprocal axes of the conventional cell.", "The remaining notes are on the crystal's structure and ground state.", "The gap in r²SCAN+rVV10 is typically 20 to 30% too narrow, by our tests.", "With spin–orbit coupling a gap in r²SCAN+rVV10 is usually too narrow, so it needn't be nearer the real one than the gap without."], "structure": {"cell": {"a": 7.375, "b": 8.463, "c": 12.472, "beta": 124.43}, "sites": [["La", "4e", 0.2092, 0.1228, 0.2505], ["Si", "4e", 0.1337, 0.5936, 0.0623], ["Te", "4e", 0.09, 0.1828, 0.9389], ["Te", "4e", 0.2887, 0.6892, 0.9397], ["Te", "4e", 0.4122, 0.0266, 0.777]], "relaxed_in": "r²SCAN+rVV10", "starting_structure": "a calculated one from the Alexandria database"}, "values": {"r²SCAN_gap_without_the_coupling_eV": 1.68, "r²SCAN_gap_with_the_coupling_eV": 1.48, "valence_top_at": "Γ", "conduction_bottom_at": "zone-boundary point k = (0.5, 0, 0)", "valence_spin_splitting_meV": 0, "valence_spin_splitting_coefficient_α_eV_Å": 0, "conduction_spin_splitting_meV": 0, "conduction_spin_splitting_coefficient_α_eV_Å": 0}, "ground_state": {"method": "r²SCAN+rVV10", "program": "dft", "energy_above_hull_meV_per_atom": 1, "magnetic_order": "none"}, "notes_on_the_results": {"notes": ["Without the coupling, neither edge is a threefold level that lies clear of the other bands, so no split-off energy is given."]}, "run_times": {"this_property": ["r²SCAN single point, 2 runs (20 atoms): 21 s (18 k-points) and 64 s (60 k-points) on 4 vCPUs (Intel Xeon).", "r²SCAN single point with band energies, 4 runs (20 atoms, 18 k-points): from 23 s (bands at 20 k-points) to 50 s (bands at 16 k-points) on 4 vCPUs, summing to 2.4 min.", "r²SCAN+SOC single point with band energies (20 atoms, 18 k-points, with a search for the band edges over many further k-points): 35 s on 16 vCPUs (AMD EPYC).", "Together these used 25 vCPU-minutes."]}}